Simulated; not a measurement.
{"formula": "CaTi2Ir2", "space_group": "I4/mmm", "property": "Bader charges", "method": {"name": "r²SCAN, with Bader's analysis of the density", "program": "our DFT code", "known_error": "In our tests on over 100 crystals, our DFT code's and VASP's mean charges of an element differed by 0.01 e in the median, and by about 0.3 e at most, in perchlorates, where our DFT code's match a calculation with all the electrons."}, "notes": ["A Bader charge is not an oxidation state: in a salt it's usually smaller, and in an alloy it also counts how the atoms share the space.", "Our own script averages the atoms' charges, and gives any maximum of the density on a bond between two like atoms of a non-metal or metalloid to those atoms.", "Electrons between the atoms, as in an electride, count as an atom's unless the density has a maximum there.", "The values leave out spin–orbit coupling."], "structure": {"cell": {"a": 4.226, "c": 10.849}, "sites": [["Ca", "2a", 0, 0, 0], ["Ti", "4d", 0, 0.5, 0.25], ["Ir", "4e", 0, 0, 0.3801]], "relaxed_in": "r²SCAN", "starting_structure": "a calculated one from the Open Quantum Materials Database"}, "values": {"mean_charges_e": {"Ca": 1.41, "Ti": 1.38, "Ir": -2.08}, "mean_basin_volumes_Å3": {"Ca": 13.6, "Ti": 11.0, "Ir": 30.7}}, "ground_state": {"method": "r²SCAN", "program": "our DFT code", "energy_above_hull_meV_per_atom": 0, "magnetic_order": "none"}, "run_times": {"this_property": ["Our DFT code, r²SCAN single point with Bader charges (5 atoms, 864 k-points): 14 s on 4 vCPUs (AMD EPYC)."]}}